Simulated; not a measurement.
{"film": "amorphous In–Ga–Zn oxide (In:Ga:Zn = 1:3:6)", "defect": "an oxygen vacancy", "method": "Plane-wave PAW DFT in VASP 6.6.1, with the potentials In_d, Ga_d_GW, Zn, O and H, at 450 eV, in a periodic amorphous cell of about 72 metal atoms, made self-consistent at the one k-point (¼, ¼, ¼). Each run begins with a rough one in PBEsol, which in a charged cell gives a BRMIX warning, as it starts from neutral atoms. Every run is a single point at a structure that r²SCAN relaxed in our DFT code, in a cell that a learned potential had quenched. A defect's structure is a minimum from a search about one site. It needn't be the lowest there, nor its charge the stable one. The cell has one defect for about 100 O, and a uniform background cancels any charge. Its O are matched to the perfect film's by the least movement, which also names any vacant site, and a distance from the defect is from the nearest of that site and its H. r²SCAN and LAK are meta-GGAs, and HSE06 is a screened hybrid. A shift is a core electron's binding energy, as XPS sees it, less its element's mean in the perfect cell. An initial-state shift has no hole, and is that of the depth of r²SCAN's 1s level, for the metals too. A shift with the hole comes from the cost in total energy of taking an electron from one atom's O 1s, In 3d, Ga 2p or Zn 2p shell and out of the cell, while the valence electrons relax, without spin, and the atoms and the other core electrons are held. That cost less the 1s level's depth is set against its mean over eight O, or two atoms of that metal, drawn at random from the perfect cell, and the difference is added to the initial-state shift. A defect's cell is aligned with the perfect one on the levels of the half of the atoms that lie furthest from the defect. The atoms described are any hydroxyl's O, the nearest metal to any H on metal and, where electrons are trapped, the nearby metal or pair of metals whose spheres gain most s electrons in r²SCAN. Beside an H, those must also match the metals that hold the electrons in our DFT code. If that leaves no O or no metal, the most changed one is added, which is that within 4 Å whose 1s level the defect moves most, up or down. In, Ga and Zn count as bonded to O within 2.65, 2.35 and 2.5 Å, and to H within 2.45, 2.2 and 2.25, and H to O within 1.3.", "film's_making": "The film is modelled by 8 cubic, periodic and stoichiometric cells of 154 atoms, with no surface and no hydrogen of their own. A learned potential cooled each from a melt, at 10 K/ps from 1,900 to 700 K, at no pressure. r²SCAN relaxed the cells to zero pressure, though a cube keeps a shear stress of about 1 GPa, and aged them: it put a vacancy (neutral, and +2) or a proton at each O, or a hydride beside each metal atom, relaxed, undid that and relaxed again, and kept any form that was over 0.04 eV lower with no O–O or metal–metal bond. A wider search can still find lower ones. A sputtered or ALD film isn't made so, and its structure may differ.", "known_errors": "An initial-state shift can have the wrong sign beside a defect: in our first 450 or so defects, r²SCAN's hole added 0.4 to 1.0 eV at a hydroxyl, and took 0.3 to 1.0 eV from a metal with trapped electrons, 0.2 ± 0.1 from a hydride's metal and 0.1 ± 0.2 from an O beside a vacancy. Beside a charged defect that was alone, with no free carriers, the shifts would be roughly 0.2 eV higher for each positive charge and lower for each negative one, which can be 100% of them, and that isn't added. The few drawn atoms leave the zero of the shifts with a hole unsure by about 0.04 eV, or 8% of a shift of 0.5 eV. In five defects' cells, a cutoff of 600 eV or four k-points moved r²SCAN's shifts by at most 0.01 eV, or 2% of their mean size. Between gases, such shifts were within about 5% of those of PySCF with all electrons, though each metal had only two or three gases. No larger cell was tried, and no second code has repeated a film.", "lab_check": "Against hydroxyls' measured O 1s shifts in eight crystalline hydroxides and oxyhydroxides, r²SCAN's were 14% (0.16 eV) off on average, mostly too small, which passes our bar of 25%. LAK's and HSE06's were 12% off. In amorphous InGaZnO₄, ZnGa₂O₄ and ZnAl₂O₄, seven separations of O 1s from a metal's line, less the same in that metal's own oxide, were 92% (0.23 eV) off in r²SCAN, which misses that bar, though the sources themselves scatter by 0.1 to 0.3 eV. The shifts of metal–metal bonds in GaSe and InSe had the right sign and were 33% too small, but are too few for a test. No shift at a vacancy or a hydride was checked.", "series": "XPS shifts: oxygen vacancies in amorphous In–Ga–Zn oxide (In:Ga:Zn = 1:3:6)", "cell": {"name": "cell 6, site 124", "atoms_with_no_defect": "In7 Ga21 Zn42 O84", "side_Å": 12.43, "film's_density_g/cm³": 5.44}, "charge": "+2", "metals_about_the_vacant_site_in_the_perfect_film": "GaZn3", "atoms_within_4_Å_of_the_defect_or_described_below,_by_their_numbers_in_this_cell,_xyz_in_Å": "the vacant site: 0.00 0.00 0.00; Zn 49: -0.81 1.06 1.08; O 148: 0.25 1.88 -0.45; Ga 22: 1.73 -1.38 0.78; O 116: 2.19 -0.37 -0.82; Ga 7: 1.91 1.40 -1.04; O 143: 0.88 -2.56 -0.37; O 74: -2.36 1.38 -0.03; Zn 51: -2.66 -0.29 -0.86; O 94: 0.20 -1.97 2.02; Zn 40: -0.30 -2.07 -1.93; O 121: 2.23 -0.03 1.98; O 115: -1.82 -0.10 2.44; O 93: -2.46 -2.05 -0.06; O 147: -1.59 -0.83 -2.67; O 138: 0.17 2.24 2.35; Zn 31: -1.34 2.86 -0.95; In 4: -0.75 -3.47 0.65; Ga 26: -0.53 -1.06 3.44; Zn 41: 2.45 1.82 1.97; O 99: 3.13 2.22 0.13", "about_this_form": ["The film doesn't go back once this defect is undone, so its changes include a lasting rearrangement."], "atoms": [{"line": "O 1s of atom 121", "is": "the most changed O within 4 Å", "neighbours_(and_how_many_O_each_metal_has)": "Ga at 1.86 Å (5 O), Zn at 1.87 Å (4 O), Zn at 1.91 Å (4 O)", "from_the_defect_Å": 2.98, "in_the_perfect_film": "Ga at 1.80 Å (4 O), Zn at 1.91 Å (4 O), Zn at 1.92 Å (4 O)", "moved_from_there_Å": 0.35, "initial-state_shift_in_r²SCAN_eV": -0.49, "of_which_the_change_from_the_perfect_film_eV": -0.62, "shift_with_the_hole_eV": {"r²SCAN": -0.44, "LAK": -0.42, "HSE06": -0.46}}, {"line": "Ga 2p of atom 26", "is": "the most changed metal within 4 Å", "neighbours": "O at 1.79, 1.84, 1.84 and 1.89 Å; nearest metal Ga at 3.00 Å", "from_the_defect_Å": 3.64, "in_the_perfect_film": "O at 1.77, 1.86, 1.87 and 1.89 Å; nearest metal Ga at 3.05 Å", "moved_from_there_Å": 0.32, "initial-state_shift_in_r²SCAN_eV": -0.2, "of_which_the_change_from_the_perfect_film_eV": -0.36, "shift_with_the_hole_eV": {"r²SCAN": -0.18, "LAK": -0.2, "HSE06": -0.18}}], "other_atoms_within_4_Å": {"columns": "the atom (and its neighbours), its distance from the defect in Å, its initial-state shift in r²SCAN, and the change in that from the perfect film, in eV", "rows": ["Zn 49 (4 O) 1.72 0.52 0.17", "O 148 (GaZn2) 1.95 -0.27 0.27", "Ga 22 (5 O, was 4 O) 2.35 -0.11 -0.18", "O 116 (Ga2Zn, was GaZn2) 2.37 -0.46 -0.03", "Ga 7 (4 O) 2.58 -0.40 0.20", "O 143 (InGa2Zn) 2.73 -0.33 -0.31", "O 74 (Zn4) 2.73 -0.25 -0.17", "Zn 51 (4 O) 2.81 0.40 0.11", "O 94 (InGa2Zn) 2.83 0.06 -0.58", "Zn 40 (4 O, was 5 O) 2.85 0.21 -0.07", "O 115 (Ga2Zn2) 3.05 0.54 -0.30", "O 93 (In2Zn2) 3.20 0.01 -0.20", "O 147 (GaZn3) 3.22 0.49 0.04", "O 138 (Ga2Zn2) 3.25 0.75 -0.30", "Zn 31 (4 O) 3.30 -0.10 0.16", "In 4 (6 O) 3.61 -0.10 -0.12", "Zn 41 (4 O) 3.64 0.21 -0.22", "O 99 (InGaZn2, was GaZn2) 3.84 -0.01 0.34"]}, "initial-state_shifts_in_r²SCAN_of_the_cell's_83_O": {"mean_change_from_the_perfect_film_of_the_11_within_4_Å_eV": -0.17, "greatest_eV": {"here": 0.78, "at_the_same_sites_in_the_perfect_film": 1.05}, "number_over_+0.8_eV": {"here": 0, "at_the_same_sites_in_the_perfect_film": 3}}, "rough_addition_to_the_shifts_beside_the_defect_if_it_were_alone,_with_no_background_or_free_carriers,_as_a_point_charge_in_the_film's_calculated_static_permittivity_eV": 0.46, "mean_seconds_for_one_hole_on_16_vCPUs,_with_the_last_two_starting_from_r²SCAN's_orbitals": {"the start in PBEsol": 217, "r²SCAN": 300, "LAK": 419, "HSE06": 2286}, "run_times": ["r²SCAN ground state, with core levels and field gradients, in VASP, 2 runs (153 to 154 atoms): 434 to 475 s each on 16 vCPUs (AMD EPYC, Intel Xeon).", "single points with a core hole in r²SCAN, then LAK, then HSE06, in VASP, 2 runs (153 atoms): 2,740 to 3,709 s each on 16 vCPUs (AMD EPYC, Intel Xeon).", "LAK ground state, with core levels and field gradients, in VASP (153 atoms): 520 s on 16 vCPUs (Intel Xeon).", "HSE06 ground state, with core levels and field gradients, in VASP (153 atoms): 1,841 s on 16 vCPUs (AMD EPYC)."]}